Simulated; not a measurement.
{"formula": "SrSbAs", "space_group": "Cm", "property": "Bader charges", "method": {"name": "r²SCAN+rVV10, with Bader's analysis of the density", "program": "our DFT code", "known_error": "In our tests on over 100 crystals, our DFT code's and VASP's mean charges of an element differed by 0.01 e in the median, and by about 0.3 e at most, in perchlorates, where our DFT code's match a calculation with all the electrons."}, "notes": ["Sites are numbered by element in the order of the structure's list, and are given only where an element's atoms differ by 0.05 e or more.", "A Bader charge is not an oxidation state: in a salt it's usually smaller, and in an alloy it also counts how the atoms share the space.", "Our own script averages the atoms' charges, and gives any maximum of the density on a bond between two like atoms of a non-metal or metalloid to those atoms.", "Electrons between the atoms, as in an electride, count as an atom's unless the density has a maximum there.", "The values leave out spin–orbit coupling."], "caution": "The crystal's structure or ground state is in some doubt; see the notes after the results.", "values": {"mean_charges_e": {"Sr": 1.39, "Sb": -0.45, "As": -0.94}, "charges_of_unlike_sites_e": {"Sb1": -0.29, "Sb2": -0.61}, "mean_basin_volumes_Å3": {"Sr": 19.6, "Sb": 35.5, "As": 31.1}}, "structure": {"cell": {"a": 17.989, "b": 4.002, "c": 4.791, "beta": 88.65}, "sites": [["Sr", "2a", 0, 0, 0], ["Sr", "2a", 0.2787, 0, 0.9664], ["Sb", "2a", 0.1376, 0, 0.4978], ["Sb", "2a", 0.4317, 0, 0.4994], ["As", "2a", 0.6381, 0, 0.8805], ["As", "2a", 0.8304, 0, 0.4571]], "relaxed_in": "r²SCAN+rVV10", "starting_structure": "a calculated one from the Alexandria database"}, "ground_state": {"method": "r²SCAN+rVV10", "program": "our DFT code", "energy_above_hull_meV_per_atom": 34, "magnetic_order": "none"}, "notes_on_the_results": {"notes": ["The remaining notes are on the crystal's structure and ground state.", "The crystal lies 34 meV per atom above another structure of this formula, one from Alexandria in space group P2_1/m.", "The ground state's bands, in r²SCAN+rVV10, touch or overlap only slightly, and that functional can close a real gap."]}, "run_times": {"this_property": ["Our DFT code, r²SCAN+rVV10 single point with Bader charges (6 atoms, 540 k-points): 17 s on 16 vCPUs (Intel Xeon)."]}}